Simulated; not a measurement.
{"material": "amorphous Si₉₁Al₉ oxynitride with 47% N", "family": "silicate glasses and oxynitrides", "design": {"base": "Si", "second": "Al", "second_percent": 9, "third": null, "third_percent": 0, "fourth": null, "fourth_percent": 0, "nitrogen": 47}, "nominal_atomic_percent": {"Al": 3.48, "N": 28.8, "O": 32.48, "Si": 35.23}, "method": "The learned potential PET-MAD-S 1.6 cooled 6 melts of about 101 atoms (starting temperature 3700 to 4400 K) at 81 to 97 K/ps, with its pressure corrected to DFT's, to 45% of their starting temperature, and then to 300 K in a few ps. r²SCAN+rVV10 then relaxed each glass's atoms and volume at 0 K. Springs kept the hot anions from pairing. So fast a quench leaves more disorder than a real glass has, and the composition may really crystallise or unmix. VASP then calculated the cells in r²SCAN+rVV10 at one k-point, without spin. A cell counts as relaxed if no force is over 0.15 eV/Å. A learned potential proposes how the ions follow a strain or a field, and directions in which it slides are pinned. That can leave one cell's modulus a fifth too high. The moduli are Voigt's averages, an upper bound. Neighbours are counted within 1.32 times the cation's usual distance to its three nearest anions, and their means are over the cations. The mean bond length averages each kind of bond's median. The formation energy is from the elements' crystals and molecules, whose runs had their own cutoff and k-meshes, with no correction. The electrons' responses are plain r²SCAN's. The spectrum is of independent electrons on a finer mesh, with the empty bands raised by HSE06's shift. Tauc's line is fitted where α is 30,000 to 200,000 per cm, and no gap is given where it ends well below the cells' lowest transitions. The index is at 633 nm, from ε∞ in a finite field, with that spectrum's dispersion.", "check_against_measurements": {"summary": "Against measurements on dense films and bulk glasses of oxides and oxynitrides, this method's mean error, and its root-mean-square error in a change, were: density 1% low and 5% (45 cases); Young's modulus 18% low and 21% (29 cases); index 1% high and 3% (34 cases); dielectric constant κ 3% low and 37% (76 cases); Tauc gap 13% low and 23% (31 cases, and 1 with no value). Over amorphous materials of all sorts, they were 1% high and 2% for 50 bond lengths, and 1% high and 13% for 53 coordination numbers. No formation energy or thermal conductivity was compared.", "properties": {"density": {"bar": "met", "least_change_taken_as_resolved": "12%"}, "Young's modulus": {"bar": "missed, with an error in a change of 21% (23% among films), against a bar of 11% and 64% for predicting no change", "least_change_taken_as_resolved": "26%"}, "refractive index": {"bar": "missed, with an error in a change of 4.1% among films, against a bar of 3.5% and 19% for predicting no change", "least_change_taken_as_resolved": "7%"}, "dielectric constant κ": {"bar": "missed, with an error in a change of 37% (45% among films), against a bar of 15% and 90% for predicting no change", "least_change_taken_as_resolved": "57%"}, "Tauc gap": {"bar": "missed, with an error in a change of 23%, against a bar of 9% and 39% for predicting no change", "least_change_taken_as_resolved": "26%"}, "mean bond length": {"bar": "missed, with an error in a change of 2.7% among films, against a bar of 2% and 22% for predicting no change", "least_change_taken_as_resolved": "4%"}, "mean coordination number": {"bar": "missed, with an error in a change of 13% (15% among films), against a bar of 10% and 69% for predicting no change", "least_change_taken_as_resolved": "17%"}}}, "density_g_per_cm3": {"mean": 2.748, "standard_error": 0.019, "cells": 6}, "youngs_modulus_gpa": {"mean": 152.428, "standard_error": 2.745, "cells": 6}, "refractive_index": {"mean": 1.761, "standard_error": 0.008, "cells": 4}, "static_dielectric_constant": {"mean": 6.456, "standard_error": 0.216, "cells": 4}, "tauc_gap_ev": {"mean": 5.219, "standard_error": 0.034, "cells": 4}, "mean_coordination": {"mean": 4.009, "standard_error": 0.013, "cells": 6}, "mean_bond_length_angstrom": {"mean": 1.7, "standard_error": 0.002, "cells": 6}, "formation_energy_ev_per_atom": {"mean": -1.98, "standard_error": 0.009, "cells": 6}, "reuss_lower_bound_on_youngs_modulus_gpa": 140.979, "neighbours": {"Al": {"N": {"number": 1.619, "median_distance_angstrom": 1.866}, "O": {"number": 2.476, "median_distance_angstrom": 1.785}}, "N": {"Al": {"number": 0.194, "median_distance_angstrom": 1.866}, "Si": {"number": 2.783, "median_distance_angstrom": 1.732}}, "O": {"Al": {"number": 0.264, "median_distance_angstrom": 1.785}, "Si": {"number": 1.873, "median_distance_angstrom": 1.631}}, "Si": {"N": {"number": 2.276, "median_distance_angstrom": 1.732}, "O": {"number": 1.724, "median_distance_angstrom": 1.631}}}, "spectrum": {"note": "Near and below the gap it includes the defect states that so fast a quench leaves.", "photon_energy_ev": [4.2, 4.7, 5.2, 5.7, 6.2, 6.7, 7.2, 7.7, 8.2], "epsilon_2": [0.007, 0.02, 0.056, 0.128, 0.27, 0.542, 0.867, 1.24, 1.601]}, "notes_on_the_results": {"remarks": ["HSE06's highest filled and lowest empty levels at Γ, which may be a defect's, lie 4.59, 4.57, 4.04, 4.40 eV apart in the cells. It puts the six levels on each side of the gap 0.97 eV further apart, on average, than r²SCAN does.", "Tauc's line is fitted to the cells' mean r²SCAN spectrum of independent electrons, raised by that much, where α is 30,000 to 200,000 cm⁻¹. α first reaches 10,000 cm⁻¹ at 5.30 eV and 100,000 cm⁻¹ at 6.90 eV.", "The cells' own indices are 1.749, 1.779, 1.769, 1.747, and those cells' mean density is 2.743 g/cm³."]}, "run_times": ["melt and quench on the learned potential PET-MAD-S 1.6 (with VASP's single points, to correct its pressure), 6 runs (98 to 103 atoms): 5,104 to 6,207 s each on 4 vCPUs (AMD EPYC).", "r²SCAN+rVV10 relaxation in VASP, 6 runs (98 to 103 atoms): 171 to 630 s each on 16 vCPUs (AMD EPYC, Intel Xeon).", "r²SCAN response to a field in VASP, 4 runs (98 to 103 atoms): 836 to 994 s each on 16 vCPUs (AMD EPYC).", "r²SCAN+rVV10 force constants in VASP, 4 runs (98 to 103 atoms): 359 to 651 s each on 16 vCPUs (AMD EPYC).", "r²SCAN+rVV10 elastic constants in VASP, 6 runs (98 to 103 atoms): 542 to 917 s each on 16 vCPUs (AMD EPYC, Intel Xeon).", "HSE06 levels in VASP, 4 runs (98 to 103 atoms): 90 to 147 s each on 16 vCPUs (AMD EPYC, Intel Xeon).", "r²SCAN optical spectrum in VASP, 4 runs (98 to 103 atoms): 350 to 588 s each on 16 vCPUs (AMD EPYC, Intel Xeon)."]}